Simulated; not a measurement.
{"formula": "SrTi(AsO4)2", "space_group": "C2/m", "property": "dielectric response", "method": {"name": "r²SCAN perturbation theory, at 0 K", "program": "dft", "known_error": "In our tests against measurements, in r²SCAN, electronic permittivities under 5, in transition metals' compounds, were typically 10% off (4 crystals)."}, "notes": ["The indices and the reflectance, at normal incidence, hold well below the gap and above the vibrations, and the polarisability is by Clausius and Mossotti's relation. A single permittivity is a mean over directions, and the single index and the reflectance follow from the mean electronic permittivity. The principal indices are listed lowest first, and the birefringence is their spread.", "Tensors have x along a and y in the plane of a and b, and a Born tensor is that of the atom at its site's listed position, with a row for each direction of the field. An element's sites are numbered in the structure's order.", "The listed frequencies are harmonic, at Γ and transverse, with each degenerate set given once, and a negative one is imaginary. Stability away from Γ wasn't calculated.", "The remaining notes are on the crystal's structure and ground state.", "The gap in r²SCAN is typically 20 to 30% too narrow, by our tests."], "caution": "Some of these results are doubtful; see the notes after them.", "values": {"static_permittivity": null, "electronic_permittivity": 3.56, "ionic_permittivity": null, "refractive_index": 1.89, "principal_refractive_indices": [1.83, 1.91, 1.916], "birefringence": 0.087, "reflectance_below_the_gap": 0.094, "electronic_polarisability_Å3_per_formula_unit": 18.3, "static_permittivity_tensor": null, "electronic_permittivity_tensor": [[3.67, 0, 0.04], [0, 3.65, 0], [0.04, 0, 3.35]], "born_charges_e": [{"site": "Sr", "mean": 2.62, "tensor": [[2.43, 0, 0.13], [0, 2.26, 0], [-0.4, 0, 3.18]]}, {"site": "Ti", "mean": 5.68, "tensor": [[6.5, 0, -1.56], [0, 6.02, 0], [1.17, 0, 4.52]]}, {"site": "As", "mean": 4.09, "tensor": [[4.25, 0, 0.88], [0, 4.55, 0], [-0.38, 0, 3.46]]}, {"site": "O1", "mean": -2.2, "tensor": [[-3.97, 0, -1.16], [0, -1.18, 0], [-1.01, 0, -1.45]]}, {"site": "O2", "mean": -1.67, "tensor": [[-1.67, 0, 0.14], [0, -1.35, 0], [0.49, 0, -1.98]]}, {"site": "O3", "mean": -2.19, "tensor": [[-1.54, -0.94, 0.43], [-0.85, -3.08, 1.02], [0.26, 0.65, -1.94]]}], "infrared_active_frequencies_cm-1": [-32, 99, 132, 143, 204, 215, 252, 266, 327, 335, 342, 439, 441, 502, 730, 772, 858, 895], "permittivity_that_each_adds": null, "other_optical_frequencies_cm-1": [126, 128, 165, 187, 253, 310, 380, 388, 392, 409, 521, 761, 795, 901, 944], "highest_polar_longitudinal_frequency_cm-1": 959}, "structure": {"cell": {"a": 8.223, "b": 5.46, "c": 7.42, "beta": 93.28}, "sites": [["Sr", "2a", 0, 0, 0], ["Ti", "2c", 0, 0, 0.5], ["As", "4i", 0.3685, 0, 0.7166], ["O", "4i", 0.2293, 0, 0.5412], ["O", "4i", 0.3012, 0, 0.9222], ["O", "8j", 0.0136, 0.2463, 0.3058]], "relaxed_in": "r²SCAN", "starting_structure": "a calculated one, made by putting other elements into a structure from the Materials Project or the Crystallography Open Database and relaxing it with the learned potential PET-OMat"}, "ground_state": {"method": "r²SCAN", "program": "dft", "energy_above_hull_meV_per_atom": 14, "magnetic_order": "none"}, "notes_on_the_results": {"notes": ["The static permittivity is too unsure to count as a result. A vibration at Γ is imaginary, at 32i cm⁻¹, so in r²SCAN the crystal would distort, unless zero-point motion or heat holds it. The ions' response holds only at a minimum. Moving the atoms along the vibration at 32i cm⁻¹ would lower the space group to C2. From the electrons and the real vibrations alone, the static permittivity would be 14.1 along b, and from 9.09 to 15.0 in the plane of a and c, with a mean of 12.7. That leaves out a polar vibration that came out imaginary or at zero, so a real crystal's value may be far higher for a field along that vibration's dipole.", "The lowest optical vibration's kinetic energy is 51% Sr and 44% O, and the highest one's 84% O and 16% As.", "By site, the lowest vibration's kinetic energy is 51% Sr and 32% O2.", "The structure's symmetry forbids piezoelectricity."]}, "run_times": {"this_property": ["r²SCAN DFPT Γ-point phonons, permittivity and Born charges with their ground state (12 atoms, 96 k-points, further k-points of its own for the field's response): 32 s on 16 vCPUs (AMD EPYC)."]}}